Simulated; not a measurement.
{"series": "on bare β-Si₃N₄(0001): a precursor of Zr dissociates at its bond to NMe₂", "what_changes": "the rest of the precursor", "about": "These values are gathered from the members' own records, and the series may have further members that aren't given here. A pair of members is compared in the methods that have both. The methods disagree on it if two put it in opposite orders, each by more than any stated margin, and it's otherwise too close to tell if one is within that margin. Signs are counted likewise. A percentage is null where the mean size is within the margin. Agreement between methods doesn't show that they're right.", "quantities": [{"quantity": "the barrier from the lowest earlier minimum on the surface to the saddle, in eV", "methods_and_checks": ["Plane-wave PAW DFT on slabs in VASP 6.6.1, with no zero-point terms. A learned potential proposed the structures, r²SCAN+rVV10 converged them, and any other method is a single point on those. This sort of step missed our check against measurements. Against 2 measured activation energies of water's and methanol's sticking on Si(001), with zero-point terms added, r²SCAN+rVV10 was off by 0.45 eV on average (123% of their mean size), and too low in each. On the same structures the error was 0.27 eV (74%) in HSE06-D3(BJ), 0.33 eV (92%) in rev-vdW-DF2, 0.15 eV (40%) in RPBE. An apparent activation energy of sticking is only a rough measure of the saddle's energy from the gas. No precursor was checked. These checks, and any counts of repeated searches, are from calculations in our DFT code, another code. On our DFT code's structures for 81 cases, VASP's barriers and energies differed from that code's by a mean 0.016 eV in r²SCAN+rVV10 (1.4% of their mean size), by 0.009 eV or less in HSE06-D3(BJ) and RPBE (under 1%), and by 0.031 eV in rev-vdW-DF2 (3%). In the 38 quickest of 64 cases that were repeated whole, r²SCAN+rVV10's values differed by a median 0.013 eV (1%). But three of those searches ended with another path or site, and had values up to fourfold, or 1.5 eV, apart. RPBE has no dispersion term, so can put a state that dispersion binds, as it does a large adsorbed molecule, far too high. The methods' agreement is therefore also counted without it."], "members": [{"member": "Zr(NMe₂)₄", "note": "Its own record lists a doubt.", "r²SCAN+rVV10": 0.16, "HSE06-D3(BJ)": 0.17, "rev-vdW-DF2": 0.17, "RPBE": 0.21}, {"member": "ZrCp(NMe₂)₃", "r²SCAN+rVV10": 1.22, "HSE06-D3(BJ)": 1.22, "rev-vdW-DF2": 1.16, "RPBE": 1.13}], "agreement": {"margin": 0.03, "all methods but RPBE": {"on_each_member's_sign": {"agree": 2, "disagree": 0}, "on_each_pair's_order": {"agree": 1, "disagree": 0}}, "all methods": {"on_each_member's_sign": {"agree": 2, "disagree": 0}, "on_each_pair's_order": {"agree": 1, "disagree": 0}}, "HSE06-D3(BJ) against r²SCAN+rVV10": {"on_each_member's_sign": {"agree": 2, "disagree": 0}, "on_each_pair's_order": {"agree": 1, "disagree": 0}, "mean_difference": 0.005, "mean_absolute_difference_as_percent_of_the_mean_size": 0.7, "mean_absolute_difference_in_changes_between_members_as_percent_of_their_mean_size": 0.9}, "rev-vdW-DF2 against r²SCAN+rVV10": {"on_each_member's_sign": {"agree": 2, "disagree": 0}, "on_each_pair's_order": {"agree": 1, "disagree": 0}, "mean_difference": -0.025, "mean_absolute_difference_as_percent_of_the_mean_size": 5.1, "mean_absolute_difference_in_changes_between_members_as_percent_of_their_mean_size": 6.6}, "RPBE against r²SCAN+rVV10": {"on_each_member's_sign": {"agree": 2, "disagree": 0}, "on_each_pair's_order": {"agree": 1, "disagree": 0}, "mean_difference": -0.02, "mean_absolute_difference_as_percent_of_the_mean_size": 10.1, "mean_absolute_difference_in_changes_between_members_as_percent_of_their_mean_size": 13.2}}}, {"quantity": "the largest rise on the whole way from the reactants to the products, any desorption included, in eV", "methods_and_checks": ["Plane-wave PAW DFT on slabs in VASP 6.6.1, with no zero-point terms. A learned potential proposed the structures, r²SCAN+rVV10 converged them, and any other method is a single point on those. This sort of step missed our check against measurements. Against 2 measured activation energies of water's and methanol's sticking on Si(001), with zero-point terms added, r²SCAN+rVV10 was off by 0.45 eV on average (123% of their mean size), and too low in each. On the same structures the error was 0.27 eV (74%) in HSE06-D3(BJ), 0.33 eV (92%) in rev-vdW-DF2, 0.15 eV (40%) in RPBE. An apparent activation energy of sticking is only a rough measure of the saddle's energy from the gas. No precursor was checked. These checks, and any counts of repeated searches, are from calculations in our DFT code, another code. On our DFT code's structures for 81 cases, VASP's barriers and energies differed from that code's by a mean 0.016 eV in r²SCAN+rVV10 (1.4% of their mean size), by 0.009 eV or less in HSE06-D3(BJ) and RPBE (under 1%), and by 0.031 eV in rev-vdW-DF2 (3%). In the 38 quickest of 64 cases that were repeated whole, r²SCAN+rVV10's values differed by a median 0.013 eV (1%). But three of those searches ended with another path or site, and had values up to fourfold, or 1.5 eV, apart. RPBE has no dispersion term, so can put a state that dispersion binds, as it does a large adsorbed molecule, far too high. The methods' agreement is therefore also counted without it."], "members": [{"member": "Zr(NMe₂)₄", "note": "Its own record lists a doubt.", "r²SCAN+rVV10": 0.16, "HSE06-D3(BJ)": 0.17, "rev-vdW-DF2": 0.17, "RPBE": 0.21}, {"member": "ZrCp(NMe₂)₃", "r²SCAN+rVV10": 1.22, "HSE06-D3(BJ)": 1.22, "rev-vdW-DF2": 1.16, "RPBE": 1.13}], "agreement": {"margin": 0.03, "all methods but RPBE": {"on_each_member's_sign": {"agree": 2, "disagree": 0}, "on_each_pair's_order": {"agree": 1, "disagree": 0}}, "all methods": {"on_each_member's_sign": {"agree": 2, "disagree": 0}, "on_each_pair's_order": {"agree": 1, "disagree": 0}}, "HSE06-D3(BJ) against r²SCAN+rVV10": {"on_each_member's_sign": {"agree": 2, "disagree": 0}, "on_each_pair's_order": {"agree": 1, "disagree": 0}, "mean_difference": 0.005, "mean_absolute_difference_as_percent_of_the_mean_size": 0.7, "mean_absolute_difference_in_changes_between_members_as_percent_of_their_mean_size": 0.9}, "rev-vdW-DF2 against r²SCAN+rVV10": {"on_each_member's_sign": {"agree": 2, "disagree": 0}, "on_each_pair's_order": {"agree": 1, "disagree": 0}, "mean_difference": -0.025, "mean_absolute_difference_as_percent_of_the_mean_size": 5.1, "mean_absolute_difference_in_changes_between_members_as_percent_of_their_mean_size": 6.6}, "RPBE against r²SCAN+rVV10": {"on_each_member's_sign": {"agree": 2, "disagree": 0}, "on_each_pair's_order": {"agree": 1, "disagree": 0}, "mean_difference": -0.02, "mean_absolute_difference_as_percent_of_the_mean_size": 10.1, "mean_absolute_difference_in_changes_between_members_as_percent_of_their_mean_size": 13.2}}}, {"quantity": "the saddle's energy from the gas, in eV", "methods_and_checks": ["Plane-wave PAW DFT on slabs in VASP 6.6.1, with no zero-point terms. A learned potential proposed the structures, r²SCAN+rVV10 converged them, and any other method is a single point on those. This sort of step missed our check against measurements. Against 2 measured activation energies of water's and methanol's sticking on Si(001), with zero-point terms added, r²SCAN+rVV10 was off by 0.45 eV on average (123% of their mean size), and too low in each. On the same structures the error was 0.27 eV (74%) in HSE06-D3(BJ), 0.33 eV (92%) in rev-vdW-DF2, 0.15 eV (40%) in RPBE. An apparent activation energy of sticking is only a rough measure of the saddle's energy from the gas. No precursor was checked. These checks, and any counts of repeated searches, are from calculations in our DFT code, another code. On our DFT code's structures for 81 cases, VASP's barriers and energies differed from that code's by a mean 0.016 eV in r²SCAN+rVV10 (1.4% of their mean size), by 0.009 eV or less in HSE06-D3(BJ) and RPBE (under 1%), and by 0.031 eV in rev-vdW-DF2 (3%). In the 38 quickest of 64 cases that were repeated whole, r²SCAN+rVV10's values differed by a median 0.013 eV (1%). But three of those searches ended with another path or site, and had values up to fourfold, or 1.5 eV, apart. RPBE has no dispersion term, so can put a state that dispersion binds, as it does a large adsorbed molecule, far too high. The methods' agreement is therefore also counted without it."], "members": [{"member": "Zr(NMe₂)₄", "note": "Its own record lists a doubt.", "r²SCAN+rVV10": -6.54, "HSE06-D3(BJ)": -6.76, "rev-vdW-DF2": -5.84, "RPBE": -2.36}, {"member": "ZrCp(NMe₂)₃", "r²SCAN+rVV10": -5.38, "HSE06-D3(BJ)": -5.74, "rev-vdW-DF2": -4.88, "RPBE": -1.57}], "agreement": {"margin": 0.03, "all methods but RPBE": {"on_each_member's_sign": {"agree": 2, "disagree": 0}, "on_each_pair's_order": {"agree": 1, "disagree": 0}}, "all methods": {"on_each_member's_sign": {"agree": 2, "disagree": 0}, "on_each_pair's_order": {"agree": 1, "disagree": 0}}, "HSE06-D3(BJ) against r²SCAN+rVV10": {"on_each_member's_sign": {"agree": 2, "disagree": 0}, "on_each_pair's_order": {"agree": 1, "disagree": 0}, "mean_difference": -0.29, "mean_absolute_difference_as_percent_of_the_mean_size": 4.9, "mean_absolute_difference_in_changes_between_members_as_percent_of_their_mean_size": 12.1}, "rev-vdW-DF2 against r²SCAN+rVV10": {"on_each_member's_sign": {"agree": 2, "disagree": 0}, "on_each_pair's_order": {"agree": 1, "disagree": 0}, "mean_difference": 0.6, "mean_absolute_difference_as_percent_of_the_mean_size": 10.1, "mean_absolute_difference_in_changes_between_members_as_percent_of_their_mean_size": 17.2}, "RPBE against r²SCAN+rVV10": {"on_each_member's_sign": {"agree": 2, "disagree": 0}, "on_each_pair's_order": {"agree": 1, "disagree": 0}, "mean_difference": 3.99, "mean_absolute_difference_as_percent_of_the_mean_size": 67.0, "mean_absolute_difference_in_changes_between_members_as_percent_of_their_mean_size": 31.9}}}, {"quantity": "the adsorption energy, in eV", "methods_and_checks": ["Plane-wave PAW DFT on slabs in VASP 6.6.1, with no zero-point terms. A learned potential proposed the structures, r²SCAN+rVV10 converged them, and any other method is a single point on those. This sort of step missed our check against measurements. Against 2 measured activation energies of water's and methanol's sticking on Si(001), with zero-point terms added, r²SCAN+rVV10 was off by 0.45 eV on average (123% of their mean size), and too low in each. On the same structures the error was 0.27 eV (74%) in HSE06-D3(BJ), 0.33 eV (92%) in rev-vdW-DF2, 0.15 eV (40%) in RPBE. An apparent activation energy of sticking is only a rough measure of the saddle's energy from the gas. No precursor was checked. These checks, and any counts of repeated searches, are from calculations in our DFT code, another code. On our DFT code's structures for 81 cases, VASP's barriers and energies differed from that code's by a mean 0.016 eV in r²SCAN+rVV10 (1.4% of their mean size), by 0.009 eV or less in HSE06-D3(BJ) and RPBE (under 1%), and by 0.031 eV in rev-vdW-DF2 (3%). In the 38 quickest of 64 cases that were repeated whole, r²SCAN+rVV10's values differed by a median 0.013 eV (1%). But three of those searches ended with another path or site, and had values up to fourfold, or 1.5 eV, apart. RPBE has no dispersion term, so can put a state that dispersion binds, as it does a large adsorbed molecule, far too high. The methods' agreement is therefore also counted without it."], "members": [{"member": "Zr(NMe₂)₄", "note": "Its own record lists a doubt.", "r²SCAN+rVV10": -6.69, "HSE06-D3(BJ)": -6.92, "rev-vdW-DF2": -6.01, "RPBE": -2.58}, {"member": "ZrCp(NMe₂)₃", "r²SCAN+rVV10": -6.61, "HSE06-D3(BJ)": -6.96, "rev-vdW-DF2": -6.03, "RPBE": -2.69}], "agreement": {"margin": 0.03, "all methods but RPBE": {"on_each_member's_sign": {"agree": 2, "disagree": 0}, "on_each_pair's_order": {"agree": 0, "disagree": 1}}, "all methods": {"on_each_member's_sign": {"agree": 2, "disagree": 0}, "on_each_pair's_order": {"agree": 0, "disagree": 1}}, "HSE06-D3(BJ) against r²SCAN+rVV10": {"on_each_member's_sign": {"agree": 2, "disagree": 0}, "on_each_pair's_order": {"agree": 0, "disagree": 1}, "mean_difference": -0.29, "mean_absolute_difference_as_percent_of_the_mean_size": 4.4, "mean_absolute_difference_in_changes_between_members_as_percent_of_their_mean_size": 150.0}, "rev-vdW-DF2 against r²SCAN+rVV10": {"on_each_member's_sign": {"agree": 2, "disagree": 0}, "on_each_pair's_order": {"agree": 0, "disagree": 0, "too_close_to_tell": 1}, "mean_difference": 0.63, "mean_absolute_difference_as_percent_of_the_mean_size": 9.5, "mean_absolute_difference_in_changes_between_members_as_percent_of_their_mean_size": 125.0}, "RPBE against r²SCAN+rVV10": {"on_each_member's_sign": {"agree": 2, "disagree": 0}, "on_each_pair's_order": {"agree": 0, "disagree": 1}, "mean_difference": 4.02, "mean_absolute_difference_as_percent_of_the_mean_size": 60.4, "mean_absolute_difference_in_changes_between_members_as_percent_of_their_mean_size": 237.5}}}]}